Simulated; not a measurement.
{"formula": "Ag9O2F14", "space_group": "P1", "property": "relaxed structure and formation energy", "method": {"name": "r²SCAN+rVV10", "program": "dft", "known_error": "On layered crystals in our tests, it missed measured formation enthalpies by 0.08 eV per atom and volumes by 1.9% on average; but in 131 F-rich crystals, r²SCAN+rVV10, mostly without a U, made every volume smaller than the measured one, by 6% on average. Its competing phases and elements may have used any of our builds. Put on one zero, their energies agreed within 0.13 meV per atom in nine of ten, but about one magnetic run in fifty ended in another state."}, "notes": ["The hull is built from a list of measured and predicted phases of these elements, in the same method. Most of those were relaxed by a learned potential and then loosely by DFT, which in a few left the potential's cell as it was.", "In our tests the cohesive energies of 22 transition metals missed by 0.4 eV per atom on average, and a compound carries its elements' errors in proportion.", "A label such as Ag1 counts that element's sites, in the structure's order.", "The formation energy is relative to fcc Ag, O₂ molecules and F₂ molecules.", "Our list of phases has no other structure of this formula, so none was compared.", "Without a U, the gap in r²SCAN+rVV10 of a compound with moments on an open d shell can be several times too narrow.", "r²SCAN+rVV10 can choose the wrong magnetic order, or give one to a crystal that really has none."], "caution": "Some of these results are doubtful; see the notes after them.", "structure": {"cell": {"a": 6.447, "b": 6.586, "c": 9.195, "alpha": 85.54, "beta": 86.96, "gamma": 61.99}, "sites": [["Ag", "1a", 0, 0, 0], ["Ag", "1a", 0.0089, 0.6415, 0.7162], ["Ag", "1a", 0.3111, 0.3824, 0.0046], ["Ag", "1a", 0.3514, 0.0009, 0.6756], ["Ag", "1a", 0.3701, 0.6436, 0.344], ["Ag", "1a", 0.6739, 0.3702, 0.6373], ["Ag", "1a", 0.6866, 0.0269, 0.3494], ["Ag", "1a", 0.7039, 0.6871, 0.0183], ["Ag", "1a", 0.9829, 0.3307, 0.3347], ["O", "1a", 0.0085, 0.7032, 0.9392], ["O", "1a", 0.6671, 0.3338, 0.4103], ["F", "1a", 0.0453, 0.9313, 0.2949], ["F", "1a", 0.2618, 0.3752, 0.2381], ["F", "1a", 0.321, 0.9625, 0.9047], ["F", "1a", 0.3364, 0.3483, 0.7742], ["F", "1a", 0.3474, 0.6621, 0.5735], ["F", "1a", 0.3674, 0.048, 0.4472], ["F", "1a", 0.4228, 0.6413, 0.1137], ["F", "1a", 0.6469, 0.0964, 0.0533], ["F", "1a", 0.6929, 0.5062, 0.8313], ["F", "1a", 0.6971, 0.9425, 0.6599], ["F", "1a", 0.7238, 0.7335, 0.2556], ["F", "1a", 0.9676, 0.2903, 0.0898], ["F", "1a", 0.9859, 0.5189, 0.5185], ["F", "1a", 1, 0.0898, 0.684]], "relaxed_in": "r²SCAN+rVV10", "before_relaxation": {"source": "a calculated one from the Alexandria database", "space_group": "P-3", "cell": {"a": 6.471, "c": 10.089}, "sites": [["Ag", "1a", 0, 0, 0], ["Ag", "2d", "1/3", "2/3", 0.0311], ["Ag", "6g", 0.0259, 0.353, 0.3327], ["O", "2d", "1/3", "2/3", 0.2688], ["F", "2c", 0, 0, 0.2675], ["F", "6g", 0.0338, 0.681, 0.9106], ["F", "6g", 0.0793, 0.3903, 0.5965]]}}, "values": {"formation_energy_eV_per_atom": -1.149, "energy_above_hull_meV_per_atom": 45, "cohesive_energy_eV_per_atom": 3.01, "band_gap_eV": 0.34, "gap_is_direct": false, "least_direct_gap_eV": 0.4, "density_g_per_cm3": 6.13, "volume_Å3_per_atom": 13.74, "magnetic_order": "ferrimagnetic", "kind_of_order_is_decided_in_this_method": false, "net_moment_μB_per_formula_unit": 1.0, "dimensions_of_bonding": 3, "is_polar": true, "nearest_neighbours_Å": {"Ag–O": 2.05, "Ag–F": 2.06}, "neighbours": {"Ag1 and Ag7": "1 O at 2.05 to 2.08 Å and 6 F (3 at 2.06 to 2.15 and 3 at 2.72 to 2.92 Å) [1 more F at 3.28 Å]", "Ag2 and Ag5": "6 F (3 at 2.09 to 2.14 and 3 at 2.46 to 2.92 Å) and 1 O at 2.11 to 2.12 Å [more F from 3.27 Å]", "Ag3": "5 F (3 at 2.14 to 2.15 and 2 at 2.43 to 2.63 Å) and 1 O at 2.16 Å [1 more F at 2.95 Å]", "Ag4": "6 F (4 at 2.06 to 2.11 and 2 at 2.48 to 2.50 Å)", "Ag6": "6 F (3 at 2.08 to 2.15 and 3 at 2.51 to 2.77 Å) and 1 O at 2.12 Å", "Ag8 and Ag9": "1 O at 2.10 to 2.11 Å and 6 F at 2.10 to 2.59 Å", "O1 and O2": "4 Ag at 2.05 to 2.16 Å", "F1 and F8": "4 Ag (2 at 2.10 to 2.14 and 2 at 2.52 to 2.73 Å, the nearest two 135 to 137° apart)", "F2 and F7": "4 Ag (2 at 2.10 to 2.15, 1 at 2.43 to 2.46 and 1 at 2.80 to 2.82 Å, the nearest two 120 to 121° apart)", "F3": "3 Ag (1 at 2.11, 1 at 2.12 and 1 at 2.50 Å, the nearest two 119° apart)", "F4 and F5": "4 Ag (2 at 2.12 to 2.15 and 2 at 2.48 to 2.54 Å, the nearest two 98 to 101° apart)", "F6": "4 Ag (2 at 2.10 to 2.15, 1 at 2.51 and 1 at 2.89 Å, the nearest two 118° apart)", "F9 and F13": "3 Ag (2 at 2.09 to 2.19 and 1 at 2.72 to 2.77 Å, the nearest two 170 to 173° apart)", "F10": "4 Ag (2 at 2.07 to 2.11 and 2 at 2.74 to 2.86 Å, the nearest two 130° apart)", "F11 and F12": "4 Ag at 2.06 to 2.68 Å", "F14": "4 Ag (1 at 2.06, 1 at 2.08 and 2 at 2.92 Å, the nearest two 140° apart)"}, "shortest_distances_of_other_pairs_Å": {"Ag–Ag": 3.23}, "lowest_mixture_of_other_formulas": [{"formula": "Ag3F4", "space_group": "I-42d", "share_of_atoms": 0.56, "formation_energy_eV_per_atom": -1.259, "structure_is_by_analogy": true}, {"formula": "AgF2", "space_group": "Pbca", "share_of_atoms": 0.36, "formation_energy_eV_per_atom": -1.343, "structure_is_from": "the Materials Project"}, {"formula": "O2", "space_group": "C2/m", "share_of_atoms": 0.08, "formation_energy_eV_per_atom": -0.068, "structure_is_from": "the Materials Project"}], "energy_above_that_mixture_meV_per_atom": 45}, "notes_on_the_results": {"notes": ["A learned potential took the first steps in at least one of the crystal's relaxations, and DFT finished the one that gave this structure. No distortion of lower symmetry was looked for, except any that an order of spins or orbitals brings, so the crystal may be unstable against one.", "The crystal's relaxation began in space group P-3 with 25 atoms in the primitive cell, and didn't keep that symmetry.", "Through its 0 to 1 O and 5 to 6 F, each Ag shares edges with 5 to 9 Ag, and corners with 3 to 7 Ag.", "The crystal's strongest bonds, judged by their lengths, formed layers before its relaxation, and now form a three-dimensional network. A bond that joins them, Ag–F, has shortened from 2.68 to 2.13 Å.", "The magnetic order is undecided, since the lowest states are too close to rank with confidence.", "The band gap is indirect, from the zone-boundary point k = (0.5, 0.5, 0) to a point near k = (0.12, 0.14, 0.41). Both edges of the gap belong to the minority spin. The least direct gap within one spin lies at Γ. Here k is in the reciprocal axes of the conventional cell."]}, "run_times": {"relaxation_and_ground_state": ["The learned potential PET-MAD, first guess at the structure, which DFT may not use (25 atoms): 14 s on 4 vCPUs (Intel Xeon).", "r²SCAN+rVV10 single point (25 atoms, 24 k-points, spin-polarised): 22 s on 4 vCPUs (Intel Xeon).", "r²SCAN+rVV10 single point, 97 runs: from 5 s (25 atoms, 81 k-points, light settings) to 3.3 min (100 atoms, 48 k-points, spin-polarised, light settings) on 16 vCPUs, summing to 53 min.", "r²SCAN+rVV10 relaxation, 28 runs (spin-polarised): from 20 s (25 atoms, 294 k-points, 2 steps) to 7.3 min (25 atoms, 150 k-points, 21 steps) on 16 vCPUs, summing to 55 min.", "r²SCAN+rVV10 single point, 13 runs (spin-polarised): from 94 s (25 atoms, 81 k-points, light settings) to 20 min (50 atoms, 32 k-points, light settings) on 16 vCPUs, summing to 63 min.", "r²SCAN+rVV10 single point, 19 runs (25 atoms, spin-polarised): from 2.6 min to 21 min (both of those: 4×4×4 k-mesh, light settings) on 4 vCPUs (Intel Xeon), summing to 2.3 h.", "r²SCAN+rVV10 single point, 7 runs (25 atoms, spin-polarised): from 1.8 min (4×4×4 k-mesh, light settings) to 5.3 min (120 k-points) on 4 vCPUs (Intel Xeon), summing to 24 min.", "r²SCAN+rVV10 single point, 6 runs (spin-polarised): from 47 s (50 atoms, 32 k-points, light settings) to 5.0 min (25 atoms, 144 k-points) on 16 vCPUs (Intel Xeon), summing to 13 min.", "r²SCAN+rVV10 relaxation, 3 runs (25 atoms, spin-polarised): from 84 s (150 k-points, 10 steps) to 2.0 min (75 k-points, 8 steps) on 16 vCPUs (Intel Xeon), summing to 5.4 min.", "r²SCAN+rVV10 relaxation (25 atoms, 120 k-points, spin-polarised, 2 steps): 10 min on 16 vCPUs (Intel Xeon).", "r²SCAN+rVV10 single point, with its SCF unconverged (25 atoms, 4×4×4 k-mesh, spin-polarised, light settings): 24 min on 4 vCPUs (Intel Xeon).", "r²SCAN+rVV10 single point with band energies, 3 runs (25 atoms, 294 k-points, spin-polarised): from 3.0 min (bands at 45 k-points) to 4.9 min (bands at 15 k-points) on 16 vCPUs (Intel Xeon), summing to 12 min.", "Together these used 69 vCPU-hours."]}}